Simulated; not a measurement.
{"material": "amorphous Sc₀.₉Nd₀.₁O₁.₅ on GaN", "family": "amorphous insulators on GaN and silicon carbide", "design": {"channel": "GaN", "host": "Sc", "guest": "Nd", "share": 0.1, "nitrogen": 0}, "what": "one periodic stack of amorphous Sc₀.₉Nd₀.₁O₁.₅ and GaN(0001), with two interfaces", "formula": "Ga120Nd4Sc40H18N120O75", "method": "Quenched from the melt with the learned potential PET-MAD, and partly relaxed in r²SCAN (our DFT code) with the channel's inner planes held. The barriers use this stack's line-up, HSE06 edges for the channel, and dielectric-dependent PBE0 edges for the vibrating glass. The channel is two mirrored halves, whose backs are capped with hydrogen and face each other across a gap.", "check_against_measurements": {"summary": "Barriers for holes were compared with 18 photoemission values from three groups, mostly of simple oxides on GaN. A change of insulator within one group's values was 0.63 eV off, against 1.03 eV for predicting no change, but among the metal oxides alone it was hardly better than predicting no change. Barriers for electrons failed the same check (1.6 eV off, no better than no change), and oxynitrides, the interface's own dipole and the other properties are unchecked.", "properties": {"barrier for holes": {"bar": "missed, with an error in a change of 0.63 eV, where 0.5 was allowed and predicting no change gives 1.03", "least_change_taken_as_resolved": "0.65 eV"}}, "failed": {"barrier for electrons": "an error in a change of 1.63 eV, against a bar of 0.50 and 1.60 for predicting no change"}}, "known_limit": "Against 12 measured cases on GaN and SiC, ten of this method's conduction edges were within about 0.8 eV, as often high as low. MgO's was about 3 eV too low, and that of an oxide of Al and Ti 1.5 eV too high. So a change in the barrier for electrons between insulators was no better than predicting none. Where our DFT code holds a lanthanide's 4f shell in the core, it uses pslibrary's PAW files with an added f projector. That projector was set by agreement with VASP, so a repeat in VASP isn't wholly independent.", "caveats": ["The learned potential treated Nd as La. DFT has Nd with its 4f shell in the core, so the edges leave out any 4f levels.", "By our own rule, a cell is partly crystallised if its cations' strongest Bragg peak is over half a perfect crystal's. Glassy ones have 0.15 to 0.4 of it, and some lie between.", "The hybrid's gaps of these glasses can miss those of real films by about 2 eV either way. Silica's is 9.9 eV against a measured 8.9 (Afanas'ev and Stesmans, 2000), and MgO's barriers on GaN are 2.3 eV for holes and 0.1 for electrons, against a measured 1.2 and 2.8 (Supardan and colleagues, 2019)."], "quench_ps": 13.8, "partly_crystallised": false, "strongest_bragg_peak_of_the_cations": 0.39, "barriers_ev": {"electrons": 1.608, "holes": 1.07}, "r2scan_gap_at_one_k_point_ev": 2.42, "largest_force_left_ev_angstrom": 0.098, "structure_from_learned_potential": {"lattice_angstrom": [[9.567, 5.524, 0.0], [-9.567, 5.524, 0.0], [0.0, 0.0, 46.892]], "sites_fractional": [["Ga", 0.9997, 0.4994, 0.5982], ["Ga", 0.1685, 0.8327, 0.5978], ["Ga", 0.0017, 0.0016, 0.5987], ["Ga", 0.1655, 0.3311, 0.5984], ["Ga", 0.3328, 0.665, 0.598], ["Ga", 0.3323, 0.1667, 0.599], ["Ga", 0.4994, 0.4986, 0.5977], ["Ga", 0.6671, 0.8334, 0.5995], ["Ga", 0.4974, 0.9985, 0.6], ["Ga", 0.6638, 0.3322, 0.5978], ["Ga", 0.8366, 0.6701, 0.596], ["Ga", 0.8319, 0.1654, 0.5978], ["N", 0.1665, 0.6643, 0.5842], ["N", 0.334, 0.9998, 0.5848], ["N", 0.1663, 0.1665, 0.5846], ["N", 0.3325, 0.4979, 0.5848], ["N", 0.5004, 0.8334, 0.5854], ["N", 0.4995, 0.3333, 0.5842], ["N", 0.6672, 0.668, 0.5845], ["N", 0.8325, 0.999, 0.5849], ["N", 0.6641, 0.1648, 0.5854], ["N", 0.8327, 0.4995, 0.5845], ["N", 0.0035, 0.8365, 0.5844], ["N", 0.9983, 0.3323, 0.5846], ["Ga", 0.1667, 0.6663, 0.5429], ["Ga", 0.3339, 0.0002, 0.5433], ["Ga", 0.1668, 0.1666, 0.5432], ["Ga", 0.333, 0.4996, 0.5431], ["Ga", 0.5004, 0.8338, 0.5435], ["Ga", 0.4997, 0.3331, 0.5429], ["Ga", 0.6664, 0.6672, 0.5429], ["Ga", 0.8332, 0.9995, 0.5432], ["Ga", 0.6659, 0.1659, 0.5433], ["Ga", 0.8333, 0.4996, 0.5428], ["Ga", 0.0011, 0.8345, 0.5428], ["Ga", 0.9999, 0.3333, 0.543], ["N", 0.0, 0.5, 0.5293], ["N", 0.1667, 0.8333, 0.5293], ["N", 0.0, 0.0, 0.5293], ["N", 0.1667, 0.3333, 0.5293], ["N", 0.3333, 0.6667, 0.5293], ["N", 0.3333, 0.1667, 0.5293], ["N", 0.5, 0.5, 0.5293], ["N", 0.6667, 0.8333, 0.5293], ["N", 0.5, 0.0, 0.5293], ["N", 0.6667, 0.3333, 0.5293], ["N", 0.8333, 0.6667, 0.5293], ["N", 0.8333, 0.1667, 0.5293], ["Ga", 0.0, 0.5, 0.4876], ["Ga", 0.1667, 0.8333, 0.4876], ["Ga", 0.0, 0.0, 0.4876], ["Ga", 0.1667, 0.3333, 0.4876], ["Ga", 0.3333, 0.6667, 0.4876], ["Ga", 0.3333, 0.1667, 0.4876], ["Ga", 0.5, 0.5, 0.4876], ["Ga", 0.6667, 0.8333, 0.4876], ["Ga", 0.5, 0.0, 0.4876], ["Ga", 0.6667, 0.3333, 0.4876], ["Ga", 0.8333, 0.6667, 0.4876], ["Ga", 0.8333, 0.1667, 0.4876], ["N", 0.1667, 0.6667, 0.4739], ["N", 0.3333, 1.0, 0.4739], ["N", 0.1667, 0.1667, 0.4739], ["N", 0.3333, 0.5, 0.4739], ["N", 0.5, 0.8333, 0.4739], ["N", 0.5, 0.3333, 0.4739], ["N", 0.6667, 0.6667, 0.4739], ["N", 0.8333, 1.0, 0.4739], ["N", 0.6667, 0.1667, 0.4739], ["N", 0.8333, 0.5, 0.4739], ["N", 0.0, 0.8333, 0.4739], ["N", 1.0, 0.3333, 0.4739], ["Ga", 0.1667, 0.6667, 0.4322], ["Ga", 0.3333, 1.0, 0.4322], ["Ga", 0.1667, 0.1667, 0.4322], ["Ga", 0.3333, 0.5, 0.4322], ["Ga", 0.5, 0.8333, 0.4322], ["Ga", 0.5, 0.3333, 0.4322], ["Ga", 0.6667, 0.6667, 0.4322], ["Ga", 0.8333, 1.0, 0.4322], ["Ga", 0.6667, 0.1667, 0.4322], ["Ga", 0.8333, 0.5, 0.4322], ["Ga", 0.0, 0.8333, 0.4322], ["Ga", 1.0, 0.3333, 0.4322], ["N", 0.0, 0.5, 0.4185], ["N", 0.1667, 0.8333, 0.4185], ["N", 0.0, 0.0, 0.4185], ["N", 0.1667, 0.3333, 0.4185], ["N", 0.3333, 0.6667, 0.4185], ["N", 0.3333, 0.1667, 0.4185], ["N", 0.5, 0.5, 0.4185], ["N", 0.6667, 0.8333, 0.4185], ["N", 0.5, 0.0, 0.4185], ["N", 0.6667, 0.3333, 0.4185], ["N", 0.8333, 0.6667, 0.4185], ["N", 0.8333, 0.1667, 0.4185], ["Ga", 0.0, 0.5, 0.3768], ["Ga", 0.1667, 0.8333, 0.3768], ["Ga", 0.0, 0.0, 0.3768], ["Ga", 0.1667, 0.3333, 0.3768], ["Ga", 0.3333, 0.6667, 0.3768], ["Ga", 0.3333, 0.1667, 0.3768], ["Ga", 0.5, 0.5, 0.3768], ["Ga", 0.6667, 0.8333, 0.3768], ["Ga", 0.5, 0.0, 0.3768], ["Ga", 0.6667, 0.3333, 0.3768], ["Ga", 0.8333, 0.6667, 0.3768], ["Ga", 0.8333, 0.1667, 0.3768], ["N", 0.1667, 0.6667, 0.3632], ["N", 0.3333, 1.0, 0.3632], ["N", 0.1667, 0.1667, 0.3632], ["N", 0.3333, 0.5, 0.3632], ["N", 0.5, 0.8333, 0.3632], ["N", 0.5, 0.3333, 0.3632], ["N", 0.6667, 0.6667, 0.3632], ["N", 0.8333, 1.0, 0.3632], ["N", 0.6667, 0.1667, 0.3632], ["N", 0.8333, 0.5, 0.3632], ["N", 0.0, 0.8333, 0.3632], ["N", 1.0, 0.3333, 0.3632], ["H", 0.3333, 1.0, 0.3414], ["H", 0.1667, 0.1667, 0.3414], ["H", 0.3333, 0.5, 0.3414], ["H", 0.5, 0.8333, 0.3414], ["H", 0.6667, 0.6667, 0.3414], ["H", 0.6667, 0.1667, 0.3414], ["H", 0.8333, 0.5, 0.3414], ["H", 0.0, 0.8333, 0.3414], ["H", 1.0, 0.3333, 0.3414], ["Ga", 0.0014, 0.5005, 0.002], ["Ga", 0.169, 0.8361, 0.0011], ["Ga", 0.0031, 0.0042, 0.0004], ["Ga", 0.1697, 0.3353, 0.001], ["Ga", 0.3392, 0.67, 0.0005], ["Ga", 0.3358, 0.169, 1.0], ["Ga", 0.5033, 0.5006, 0.9999], ["Ga", 0.6703, 0.8375, 0.9977], ["Ga", 0.5012, 0.0004, 0.9994], ["Ga", 0.6679, 0.335, 0.0003], ["Ga", 0.8358, 0.6705, 0.0002], ["Ga", 0.8345, 0.1678, 0.0002], ["N", 0.1702, 0.6677, 0.0139], ["N", 0.3369, 0.0032, 0.0137], ["N", 0.1704, 0.1695, 0.0141], ["N", 0.3365, 0.5023, 0.0137], ["N", 0.5044, 0.8364, 0.0133], ["N", 0.502, 0.334, 0.0139], ["N", 0.6681, 0.6702, 0.0128], ["N", 0.8345, 0.0015, 0.0134], ["N", 0.6668, 0.1676, 0.0135], ["N", 0.8343, 0.502, 0.0138], ["N", 0.0021, 0.8363, 0.0138], ["N", 0.0021, 0.3339, 0.0142], ["Ga", 0.1676, 0.667, 0.0556], ["Ga", 0.3344, 0.0008, 0.0553], ["Ga", 0.1673, 0.1669, 0.0555], ["Ga", 0.3339, 0.5003, 0.0554], ["Ga", 0.5013, 0.8341, 0.055], ["Ga", 0.5001, 0.3333, 0.0554], ["Ga", 0.6667, 0.6676, 0.0548], ["Ga", 0.833, 0.9998, 0.055], ["Ga", 0.6665, 0.1666, 0.0552], ["Ga", 0.8331, 0.5002, 0.0555], ["Ga", 0.0003, 0.8338, 0.0554], ["Ga", 0.0002, 0.3329, 0.0557], ["N", 0.0, 0.5, 0.069], ["N", 0.1667, 0.8333, 0.069], ["N", 0.0, 0.0, 0.069], ["N", 0.1667, 0.3333, 0.069], ["N", 0.3333, 0.6667, 0.069], ["N", 0.3333, 0.1667, 0.069], ["N", 0.5, 0.5, 0.069], ["N", 0.6667, 0.8333, 0.069], ["N", 0.5, 0.0, 0.069], ["N", 0.6667, 0.3333, 0.069], ["N", 0.8333, 0.6667, 0.069], ["N", 0.8333, 0.1667, 0.069], ["Ga", 0.0, 0.5, 0.1108], ["Ga", 0.1667, 0.8333, 0.1108], ["Ga", 0.0, 0.0, 0.1108], ["Ga", 0.1667, 0.3333, 0.1108], ["Ga", 0.3333, 0.6667, 0.1108], ["Ga", 0.3333, 0.1667, 0.1108], ["Ga", 0.5, 0.5, 0.1108], ["Ga", 0.6667, 0.8333, 0.1108], ["Ga", 0.5, 0.0, 0.1108], ["Ga", 0.6667, 0.3333, 0.1108], ["Ga", 0.8333, 0.6667, 0.1108], ["Ga", 0.8333, 0.1667, 0.1108], ["N", 0.1667, 0.6667, 0.1244], ["N", 0.3333, 1.0, 0.1244], ["N", 0.1667, 0.1667, 0.1244], ["N", 0.3333, 0.5, 0.1244], ["N", 0.5, 0.8333, 0.1244], ["N", 0.5, 0.3333, 0.1244], ["N", 0.6667, 0.6667, 0.1244], ["N", 0.8333, 1.0, 0.1244], ["N", 0.6667, 0.1667, 0.1244], ["N", 0.8333, 0.5, 0.1244], ["N", 0.0, 0.8333, 0.1244], ["N", 1.0, 0.3333, 0.1244], ["Ga", 0.1667, 0.6667, 0.1662], ["Ga", 0.3333, 1.0, 0.1662], ["Ga", 0.1667, 0.1667, 0.1662], ["Ga", 0.3333, 0.5, 0.1662], ["Ga", 0.5, 0.8333, 0.1662], ["Ga", 0.5, 0.3333, 0.1662], ["Ga", 0.6667, 0.6667, 0.1662], ["Ga", 0.8333, 1.0, 0.1662], ["Ga", 0.6667, 0.1667, 0.1662], ["Ga", 0.8333, 0.5, 0.1662], ["Ga", 0.0, 0.8333, 0.1662], ["Ga", 1.0, 0.3333, 0.1662], ["N", 0.0, 0.5, 0.1798], ["N", 0.1667, 0.8333, 0.1798], ["N", 0.0, 0.0, 0.1798], ["N", 0.1667, 0.3333, 0.1798], ["N", 0.3333, 0.6667, 0.1798], ["N", 0.3333, 0.1667, 0.1798], ["N", 0.5, 0.5, 0.1798], ["N", 0.6667, 0.8333, 0.1798], ["N", 0.5, 0.0, 0.1798], ["N", 0.6667, 0.3333, 0.1798], ["N", 0.8333, 0.6667, 0.1798], ["N", 0.8333, 0.1667, 0.1798], ["Ga", 0.0, 0.5, 0.2215], ["Ga", 0.1667, 0.8333, 0.2215], ["Ga", 0.0, 0.0, 0.2215], ["Ga", 0.1667, 0.3333, 0.2215], ["Ga", 0.3333, 0.6667, 0.2215], ["Ga", 0.3333, 0.1667, 0.2215], ["Ga", 0.5, 0.5, 0.2215], ["Ga", 0.6667, 0.8333, 0.2215], ["Ga", 0.5, 0.0, 0.2215], ["Ga", 0.6667, 0.3333, 0.2215], ["Ga", 0.8333, 0.6667, 0.2215], ["Ga", 0.8333, 0.1667, 0.2215], ["N", 0.1667, 0.6667, 0.2352], ["N", 0.3333, 1.0, 0.2352], ["N", 0.1667, 0.1667, 0.2352], ["N", 0.3333, 0.5, 0.2352], ["N", 0.5, 0.8333, 0.2352], ["N", 0.5, 0.3333, 0.2352], ["N", 0.6667, 0.6667, 0.2352], ["N", 0.8333, 1.0, 0.2352], ["N", 0.6667, 0.1667, 0.2352], ["N", 0.8333, 0.5, 0.2352], ["N", 0.0, 0.8333, 0.2352], ["N", 1.0, 0.3333, 0.2352], ["H", 0.3333, 1.0, 0.2569], ["H", 0.1667, 0.1667, 0.2569], ["H", 0.3333, 0.5, 0.2569], ["H", 0.5, 0.8333, 0.2569], ["H", 0.6667, 0.6667, 0.2569], ["H", 0.6667, 0.1667, 0.2569], ["H", 0.8333, 0.5, 0.2569], ["H", 0.0, 0.8333, 0.2569], ["H", 1.0, 0.3333, 0.2569], ["O", 0.9888, 0.0058, 0.638], ["O", 0.4914, 0.9875, 0.6401], ["Sc", 0.6054, 0.5995, 0.8833], ["Sc", 0.8285, 0.4556, 0.8757], ["O", 0.6053, 0.0251, 0.7829], ["Sc", 0.8711, 0.7515, 0.843], ["O", 0.0024, 0.5025, 0.9619], ["O", 0.0145, 0.6524, 0.9139], ["Sc", 0.3215, 0.9971, 0.9361], ["O", 0.4009, 0.2617, 0.8389], ["O", 0.6689, 0.3414, 0.96], ["O", 0.174, 0.3116, 0.8523], ["Sc", 0.5054, 0.3384, 0.9337], ["O", 0.1571, 0.0048, 0.9135], ["Sc", 0.9866, 0.1655, 0.6601], ["O", 0.0539, 0.9368, 0.8366], ["Sc", 0.8554, 0.1806, 0.8834], ["O", 0.6574, 0.0368, 0.9056], ["Sc", 0.3552, 0.5079, 0.9371], ["O", 0.8463, 0.3671, 0.7462], ["Sc", 0.8589, 0.5377, 0.7717], ["O", 0.6667, 0.1656, 0.6832], ["O", 0.5613, 0.9437, 0.8484], ["O", 0.3342, 0.6569, 0.6378], ["O", 0.8493, 0.6798, 0.6363], ["O", 0.3523, 0.6745, 0.9602], ["O", 0.166, 0.5023, 0.7374], ["Sc", 0.995, 0.4708, 0.718], ["O", 0.9693, 0.6981, 0.7999], ["O", 0.505, 0.9999, 0.9591], ["O", 0.3382, 0.3379, 0.9137], ["O", 0.3027, 0.9477, 0.6898], ["Sc", 0.3492, 0.6586, 0.7194], ["O", 0.2056, 0.3661, 0.7977], ["Sc", 0.7597, 0.2207, 0.7761], ["Sc", 0.1902, 0.4742, 0.8752], ["Sc", 0.0017, 0.3333, 0.9387], ["O", 0.5466, 0.7775, 0.8061], ["O", 0.7939, 0.8232, 0.8073], ["O", 0.7486, 0.629, 0.7548], ["Sc", 0.8486, 0.8493, 0.6634], ["O", 0.0096, 0.019, 0.9613], ["Sc", 0.5236, 0.0694, 0.875], ["O", 0.1576, 0.6502, 0.6864], ["O", 0.87, 0.103, 0.8475], ["O", 0.9721, 0.7957, 0.6895], ["Sc", 0.1712, 0.8358, 0.7227], ["Sc", 0.6054, 0.3633, 0.8277], ["O", 0.4889, 0.477, 0.9611], ["Sc", 0.4219, 0.7477, 0.8395], ["Sc", 0.5011, 0.6555, 0.6629], ["Sc", 0.8229, 0.647, 0.714], ["O", 0.9925, 0.3406, 0.6839], ["O", 0.2822, 0.7124, 0.8028], ["Sc", 0.5191, 0.8379, 0.9329], ["Nd", 0.8615, 0.8491, 0.9304], ["O", 0.7095, 0.5329, 0.8522], ["O", 0.4491, 0.6618, 0.7567], ["Sc", 0.6689, 0.1712, 0.9376], ["Sc", 0.445, 0.8349, 0.7747], ["O", 0.9864, 0.6396, 0.7351], ["Sc", 0.7199, 0.976, 0.8172], ["Sc", 0.6179, 0.6629, 0.783], ["O", 0.9786, 0.3852, 0.8621], ["Sc", 0.6859, 0.5206, 0.6549], ["Sc", 0.1638, 0.1692, 0.9367], ["Sc", 0.1722, 0.4891, 0.6618], ["O", 0.8791, 0.1528, 0.7939], ["O", 0.6836, 0.4934, 0.9098], ["O", 0.5196, 0.5133, 0.6371], ["Sc", 0.3564, 0.4076, 0.8265], ["O", 0.3228, 0.807, 0.7406], ["O", 0.5394, 0.4909, 0.8043], ["O", 0.7241, 0.3618, 0.7958], ["O", 0.0038, 0.1876, 0.9107], ["Sc", 0.3292, 0.8232, 0.6623], ["O", 0.6728, 0.2649, 0.8597], ["Nd", 0.0241, 0.9343, 0.7869], ["O", 0.837, 0.0032, 0.683], ["O", 0.1785, 0.5022, 0.9168], ["O", 0.8266, 0.5002, 0.685], ["O", 0.3324, 0.1663, 0.9597], ["O", 0.1696, 0.8089, 0.6367], ["O", 0.3433, 0.173, 0.6371], ["O", 0.5112, 0.6685, 0.9129], ["O", 0.841, 0.6741, 0.9607], ["O", 0.9851, 0.66, 0.8577], ["O", 0.3369, 0.5293, 0.687], ["O", 0.6683, 0.8313, 0.6396], ["Sc", 0.8425, 0.5193, 0.9387], ["O", 0.668, 0.3418, 0.6379], ["Sc", 0.1731, 0.6703, 0.9408], ["Sc", 0.8187, 0.3243, 0.662], ["O", 0.6806, 0.6555, 0.6844], ["O", 0.1428, 0.9498, 0.7495], ["O", 0.8391, 0.3396, 0.9133], ["O", 0.4951, 0.1609, 0.9144], ["O", 0.9949, 0.4982, 0.638], ["Sc", 0.0119, 0.2864, 0.824], ["Nd", 0.2037, 0.1113, 0.8665], ["Nd", 0.4527, 0.1584, 0.6722], ["O", 0.4196, 0.5707, 0.8559], ["O", 0.1452, 0.326, 0.6376], ["O", 0.7833, 0.7757, 0.8799], ["O", 0.1692, 0.3366, 0.9609], ["O", 0.0275, 0.4669, 0.8007], ["O", 0.6764, 0.8511, 0.958], ["Sc", 0.1687, 0.7825, 0.8827], ["O", 0.4909, 0.8147, 0.6857], ["O", 0.1891, 0.8368, 0.9624], ["Sc", 0.6587, 0.9933, 0.6671], ["O", 0.3143, 0.9703, 0.8672], ["Sc", 0.0874, 0.64, 0.8227], ["Sc", 0.2095, 0.5224, 0.778], ["Sc", 0.0127, 0.6737, 0.6606], ["O", 0.3219, 0.8265, 0.9147], ["O", 0.2253, 0.6625, 0.8591], ["O", 0.8263, 0.1638, 0.6381], ["O", 0.8339, 0.1909, 0.9614]]}, "structure_after_r2scan": {"lattice_angstrom": [[9.567, 5.524, 0.0], [-9.567, 5.524, 0.0], [0.0, 0.0, 46.892]], "sites_fractional": [["Ga", 0.999, 0.498, 0.5982], ["Ga", 0.1681, 0.8314, 0.5981], ["Ga", 0.0013, 0.0005, 0.5988], ["Ga", 0.1647, 0.3296, 0.5984], ["Ga", 0.3321, 0.6635, 0.5981], ["Ga", 0.3315, 0.1657, 0.5991], ["Ga", 0.499, 0.4975, 0.5976], ["Ga", 0.6666, 0.8322, 0.5997], ["Ga", 0.4964, 0.9972, 0.6], ["Ga", 0.6626, 0.3307, 0.5978], ["Ga", 0.8357, 0.6687, 0.5961], ["Ga", 0.8314, 0.164, 0.598], ["N", 0.166, 0.6631, 0.5843], ["N", 0.3333, 0.9984, 0.585], ["N", 0.1654, 0.1653, 0.5845], ["N", 0.3319, 0.4969, 0.5849], ["N", 0.4999, 0.8323, 0.5857], ["N", 0.499, 0.3323, 0.5842], ["N", 0.6671, 0.6674, 0.5845], ["N", 0.832, 0.9979, 0.585], ["N", 0.6635, 0.1636, 0.5855], ["N", 0.8319, 0.4983, 0.5846], ["N", 0.003, 0.8352, 0.5846], ["N", 0.9975, 0.3311, 0.5846], ["Ga", 0.1666, 0.6662, 0.543], ["Ga", 0.3337, 0.0001, 0.5434], ["Ga", 0.1667, 0.1665, 0.5432], ["Ga", 0.3329, 0.4994, 0.5431], ["Ga", 0.5003, 0.8336, 0.5436], ["Ga", 0.4996, 0.333, 0.543], ["Ga", 0.6665, 0.6672, 0.543], ["Ga", 0.8331, 0.9994, 0.5433], ["Ga", 0.6658, 0.1658, 0.5434], ["Ga", 0.8332, 0.4995, 0.5429], ["Ga", 0.0011, 0.8344, 0.5429], ["Ga", 0.9998, 0.3331, 0.5431], ["N", 0.0, 0.5, 0.5293], ["N", 0.1667, 0.8333, 0.5293], ["N", 0.0, 0.0, 0.5293], ["N", 0.1667, 0.3333, 0.5293], ["N", 0.3333, 0.6667, 0.5293], ["N", 0.3333, 0.1667, 0.5293], ["N", 0.5, 0.5, 0.5293], ["N", 0.6667, 0.8333, 0.5293], ["N", 0.5, 0.0, 0.5293], ["N", 0.6667, 0.3333, 0.5293], ["N", 0.8333, 0.6667, 0.5293], ["N", 0.8333, 0.1667, 0.5293], ["Ga", 0.0, 0.5, 0.4876], ["Ga", 0.1667, 0.8333, 0.4876], ["Ga", 0.0, 0.0, 0.4876], ["Ga", 0.1667, 0.3333, 0.4876], ["Ga", 0.3333, 0.6667, 0.4876], ["Ga", 0.3333, 0.1667, 0.4876], ["Ga", 0.5, 0.5, 0.4876], ["Ga", 0.6667, 0.8333, 0.4876], ["Ga", 0.5, 0.0, 0.4876], ["Ga", 0.6667, 0.3333, 0.4876], ["Ga", 0.8333, 0.6667, 0.4876], ["Ga", 0.8333, 0.1667, 0.4876], ["N", 0.1667, 0.6667, 0.4739], ["N", 0.3333, 1.0, 0.4739], ["N", 0.1667, 0.1667, 0.4739], ["N", 0.3333, 0.5, 0.4739], ["N", 0.5, 0.8333, 0.4739], ["N", 0.5, 0.3333, 0.4739], ["N", 0.6667, 0.6667, 0.4739], ["N", 0.8333, 1.0, 0.4739], ["N", 0.6667, 0.1667, 0.4739], ["N", 0.8333, 0.5, 0.4739], ["N", 0.0, 0.8333, 0.4739], ["N", 1.0, 0.3333, 0.4739], ["Ga", 0.1667, 0.6667, 0.4322], ["Ga", 0.3333, 1.0, 0.4322], ["Ga", 0.1667, 0.1667, 0.4322], ["Ga", 0.3333, 0.5, 0.4322], ["Ga", 0.5, 0.8333, 0.4322], ["Ga", 0.5, 0.3333, 0.4322], ["Ga", 0.6667, 0.6667, 0.4322], ["Ga", 0.8333, 1.0, 0.4322], ["Ga", 0.6667, 0.1667, 0.4322], ["Ga", 0.8333, 0.5, 0.4322], ["Ga", 0.0, 0.8333, 0.4322], ["Ga", 1.0, 0.3333, 0.4322], ["N", 0.0, 0.5, 0.4185], ["N", 0.1667, 0.8333, 0.4185], ["N", 0.0, 0.0, 0.4185], ["N", 0.1667, 0.3333, 0.4185], ["N", 0.3333, 0.6667, 0.4185], ["N", 0.3333, 0.1667, 0.4185], ["N", 0.5, 0.5, 0.4185], ["N", 0.6667, 0.8333, 0.4185], ["N", 0.5, 0.0, 0.4185], ["N", 0.6667, 0.3333, 0.4185], ["N", 0.8333, 0.6667, 0.4185], ["N", 0.8333, 0.1667, 0.4185], ["Ga", 0.0, 0.5, 0.3768], ["Ga", 0.1667, 0.8333, 0.3768], ["Ga", 0.0, 0.0, 0.3768], ["Ga", 0.1667, 0.3333, 0.3768], ["Ga", 0.3333, 0.6667, 0.3768], ["Ga", 0.3333, 0.1667, 0.3768], ["Ga", 0.5, 0.5, 0.3768], ["Ga", 0.6667, 0.8333, 0.3768], ["Ga", 0.5, 0.0, 0.3768], ["Ga", 0.6667, 0.3333, 0.3768], ["Ga", 0.8333, 0.6667, 0.3768], ["Ga", 0.8333, 0.1667, 0.3768], ["N", 0.1667, 0.6667, 0.3632], ["N", 0.3333, 1.0, 0.3632], ["N", 0.1667, 0.1667, 0.3632], ["N", 0.3333, 0.5, 0.3632], ["N", 0.5, 0.8333, 0.3632], ["N", 0.5, 0.3333, 0.3632], ["N", 0.6667, 0.6667, 0.3632], ["N", 0.8333, 1.0, 0.3632], ["N", 0.6667, 0.1667, 0.3632], ["N", 0.8333, 0.5, 0.3632], ["N", 0.0, 0.8333, 0.3632], ["N", 1.0, 0.3333, 0.3632], ["H", 0.3333, 1.0, 0.3414], ["H", 0.1667, 0.1667, 0.3414], ["H", 0.3333, 0.5, 0.3414], ["H", 0.5, 0.8333, 0.3414], ["H", 0.6667, 0.6667, 0.3414], ["H", 0.6667, 0.1667, 0.3414], ["H", 0.8333, 0.5, 0.3414], ["H", 0.0, 0.8333, 0.3414], ["H", 1.0, 0.3333, 0.3414], ["Ga", 0.9997, 0.4993, 0.0018], ["Ga", 0.1671, 0.8345, 0.0007], ["Ga", 0.0007, 0.0024, 0.9997], ["Ga", 0.1677, 0.3336, 0.0007], ["Ga", 0.3369, 0.6685, 0.0004], ["Ga", 0.3333, 0.1673, 0.9996], ["Ga", 0.5013, 0.4989, 0.9999], ["Ga", 0.6675, 0.8363, 0.9981], ["Ga", 0.4992, 0.9991, 0.9993], ["Ga", 0.6658, 0.3333, 0.0002], ["Ga", 0.8339, 0.6694, 1.0], ["Ga", 0.8326, 0.1667, 0.0002], ["N", 0.1685, 0.6668, 0.0138], ["N", 0.3349, 0.0018, 0.0135], ["N", 0.168, 0.1675, 0.0137], ["N", 0.3347, 0.5009, 0.0136], ["N", 0.5021, 0.8352, 0.0133], ["N", 0.4999, 0.3322, 0.0138], ["N", 0.6665, 0.669, 0.0129], ["N", 0.8331, 0.0006, 0.0133], ["N", 0.6651, 0.1664, 0.0135], ["N", 0.8325, 0.5011, 0.0136], ["N", 0.0006, 0.8353, 0.0136], ["N", 0.0006, 0.3329, 0.0141], ["Ga", 0.1673, 0.6669, 0.0554], ["Ga", 0.3341, 0.0007, 0.0551], ["Ga", 0.1669, 0.1666, 0.0553], ["Ga", 0.3336, 0.5001, 0.0552], ["Ga", 0.5008, 0.8339, 0.055], ["Ga", 0.4998, 0.333, 0.0553], ["Ga", 0.6665, 0.6674, 0.0548], ["Ga", 0.8331, 0.9998, 0.0549], ["Ga", 0.6662, 0.1664, 0.0551], ["Ga", 0.8328, 0.5002, 0.0554], ["Ga", 0.0001, 0.8338, 0.0552], ["Ga", 0.0, 0.3329, 0.0556], ["N", 0.0, 0.5, 0.069], ["N", 0.1667, 0.8333, 0.069], ["N", 0.0, 0.0, 0.069], ["N", 0.1667, 0.3333, 0.069], ["N", 0.3333, 0.6667, 0.069], ["N", 0.3333, 0.1667, 0.069], ["N", 0.5, 0.5, 0.069], ["N", 0.6667, 0.8333, 0.069], ["N", 0.5, 0.0, 0.069], ["N", 0.6667, 0.3333, 0.069], ["N", 0.8333, 0.6667, 0.069], ["N", 0.8333, 0.1667, 0.069], ["Ga", 0.0, 0.5, 0.1108], ["Ga", 0.1667, 0.8333, 0.1108], ["Ga", 0.0, 0.0, 0.1108], ["Ga", 0.1667, 0.3333, 0.1108], ["Ga", 0.3333, 0.6667, 0.1108], ["Ga", 0.3333, 0.1667, 0.1108], ["Ga", 0.5, 0.5, 0.1108], ["Ga", 0.6667, 0.8333, 0.1108], ["Ga", 0.5, 0.0, 0.1108], ["Ga", 0.6667, 0.3333, 0.1108], ["Ga", 0.8333, 0.6667, 0.1108], ["Ga", 0.8333, 0.1667, 0.1108], ["N", 0.1667, 0.6667, 0.1244], ["N", 0.3333, 1.0, 0.1244], ["N", 0.1667, 0.1667, 0.1244], ["N", 0.3333, 0.5, 0.1244], ["N", 0.5, 0.8333, 0.1244], ["N", 0.5, 0.3333, 0.1244], ["N", 0.6667, 0.6667, 0.1244], ["N", 0.8333, 1.0, 0.1244], ["N", 0.6667, 0.1667, 0.1244], ["N", 0.8333, 0.5, 0.1244], ["N", 0.0, 0.8333, 0.1244], ["N", 1.0, 0.3333, 0.1244], ["Ga", 0.1667, 0.6667, 0.1662], ["Ga", 0.3333, 1.0, 0.1662], ["Ga", 0.1667, 0.1667, 0.1662], ["Ga", 0.3333, 0.5, 0.1662], ["Ga", 0.5, 0.8333, 0.1662], ["Ga", 0.5, 0.3333, 0.1662], ["Ga", 0.6667, 0.6667, 0.1662], ["Ga", 0.8333, 1.0, 0.1662], ["Ga", 0.6667, 0.1667, 0.1662], ["Ga", 0.8333, 0.5, 0.1662], ["Ga", 0.0, 0.8333, 0.1662], ["Ga", 1.0, 0.3333, 0.1662], ["N", 0.0, 0.5, 0.1798], ["N", 0.1667, 0.8333, 0.1798], ["N", 0.0, 0.0, 0.1798], ["N", 0.1667, 0.3333, 0.1798], ["N", 0.3333, 0.6667, 0.1798], ["N", 0.3333, 0.1667, 0.1798], ["N", 0.5, 0.5, 0.1798], ["N", 0.6667, 0.8333, 0.1798], ["N", 0.5, 0.0, 0.1798], ["N", 0.6667, 0.3333, 0.1798], ["N", 0.8333, 0.6667, 0.1798], ["N", 0.8333, 0.1667, 0.1798], ["Ga", 0.0, 0.5, 0.2215], ["Ga", 0.1667, 0.8333, 0.2215], ["Ga", 0.0, 0.0, 0.2215], ["Ga", 0.1667, 0.3333, 0.2215], ["Ga", 0.3333, 0.6667, 0.2215], ["Ga", 0.3333, 0.1667, 0.2215], ["Ga", 0.5, 0.5, 0.2215], ["Ga", 0.6667, 0.8333, 0.2215], ["Ga", 0.5, 0.0, 0.2215], ["Ga", 0.6667, 0.3333, 0.2215], ["Ga", 0.8333, 0.6667, 0.2215], ["Ga", 0.8333, 0.1667, 0.2215], ["N", 0.1667, 0.6667, 0.2352], ["N", 0.3333, 1.0, 0.2352], ["N", 0.1667, 0.1667, 0.2352], ["N", 0.3333, 0.5, 0.2352], ["N", 0.5, 0.8333, 0.2352], ["N", 0.5, 0.3333, 0.2352], ["N", 0.6667, 0.6667, 0.2352], ["N", 0.8333, 1.0, 0.2352], ["N", 0.6667, 0.1667, 0.2352], ["N", 0.8333, 0.5, 0.2352], ["N", 0.0, 0.8333, 0.2352], ["N", 1.0, 0.3333, 0.2352], ["H", 0.3333, 1.0, 0.2569], ["H", 0.1667, 0.1667, 0.2569], ["H", 0.3333, 0.5, 0.2569], ["H", 0.5, 0.8333, 0.2569], ["H", 0.6667, 0.6667, 0.2569], ["H", 0.6667, 0.1667, 0.2569], ["H", 0.8333, 0.5, 0.2569], ["H", 0.0, 0.8333, 0.2569], ["H", 1.0, 0.3333, 0.2569], ["O", 0.9851, 0.0019, 0.638], ["O", 0.4884, 0.9855, 0.6404], ["Sc", 0.5995, 0.5891, 0.8842], ["Sc", 0.8307, 0.4533, 0.8761], ["O", 0.6018, 0.0162, 0.7838], ["Sc", 0.865, 0.7449, 0.8448], ["O", 0.9982, 0.4998, 0.962], ["O", 0.0081, 0.6409, 0.9131], ["Sc", 0.3161, 0.9935, 0.9357], ["O", 0.4026, 0.2533, 0.8405], ["O", 0.6647, 0.3371, 0.9601], ["O", 0.1692, 0.2961, 0.8527], ["Sc", 0.4991, 0.3321, 0.9339], ["O", 0.1589, 0.0075, 0.9124], ["Sc", 0.9846, 0.1623, 0.6602], ["O", 0.0486, 0.9297, 0.837], ["Sc", 0.8484, 0.177, 0.883], ["O", 0.6513, 0.031, 0.9057], ["Sc", 0.3515, 0.5038, 0.9374], ["O", 0.8409, 0.3582, 0.746], ["Sc", 0.8542, 0.527, 0.7715], ["O", 0.6656, 0.1613, 0.6833], ["O", 0.5546, 0.9336, 0.8486], ["O", 0.3324, 0.6531, 0.6379], ["O", 0.8469, 0.676, 0.6364], ["O", 0.3473, 0.6708, 0.9603], ["O", 0.1617, 0.4941, 0.7371], ["Sc", 0.9908, 0.4637, 0.718], ["O", 0.9689, 0.685, 0.7997], ["O", 0.5006, 0.9969, 0.9592], ["O", 0.3355, 0.3374, 0.9136], ["O", 0.303, 0.9446, 0.6901], ["Sc", 0.3444, 0.6528, 0.7197], ["O", 0.2054, 0.3598, 0.7987], ["Sc", 0.7578, 0.212, 0.7762], ["Sc", 0.1867, 0.4612, 0.8757], ["Sc", 0.9971, 0.3298, 0.9386], ["O", 0.5418, 0.7682, 0.8064], ["O", 0.7859, 0.8078, 0.8084], ["O", 0.7468, 0.6237, 0.7555], ["Sc", 0.8477, 0.8461, 0.6637], ["O", 0.0035, 0.0127, 0.9606], ["Sc", 0.5196, 0.0629, 0.8748], ["O", 0.1556, 0.6464, 0.6865], ["O", 0.8611, 0.0962, 0.8476], ["O", 0.9706, 0.7909, 0.6898], ["Sc", 0.1667, 0.8316, 0.7228], ["Sc", 0.6049, 0.3566, 0.8283], ["O", 0.4849, 0.4729, 0.9613], ["Sc", 0.4168, 0.7364, 0.8398], ["Sc", 0.4993, 0.6513, 0.6632], ["Sc", 0.8212, 0.6424, 0.7143], ["O", 0.9901, 0.3359, 0.6837], ["O", 0.2764, 0.6991, 0.8034], ["Sc", 0.5114, 0.8337, 0.9327], ["Nd", 0.842, 0.8403, 0.9317], ["O", 0.7073, 0.5272, 0.8531], ["O", 0.4393, 0.65, 0.7576], ["Sc", 0.6643, 0.1669, 0.9375], ["Sc", 0.4382, 0.826, 0.7754], ["O", 0.9817, 0.6317, 0.7351], ["Sc", 0.7134, 0.968, 0.8174], ["Sc", 0.6113, 0.6521, 0.7836], ["O", 0.9784, 0.3814, 0.8616], ["Sc", 0.6838, 0.5167, 0.6552], ["Sc", 0.1557, 0.1637, 0.9357], ["Sc", 0.1702, 0.4855, 0.6617], ["O", 0.8755, 0.1421, 0.794], ["O", 0.6763, 0.4866, 0.9104], ["O", 0.5209, 0.5136, 0.6368], ["Sc", 0.3536, 0.3962, 0.8275], ["O", 0.3169, 0.7985, 0.7413], ["O", 0.5359, 0.4803, 0.8051], ["O", 0.7217, 0.3524, 0.7961], ["O", 0.0003, 0.1874, 0.9104], ["Sc", 0.3266, 0.819, 0.6628], ["O", 0.6755, 0.2589, 0.8605], ["Nd", 0.0086, 0.9054, 0.7879], ["O", 0.8354, 0.9995, 0.6833], ["O", 0.175, 0.4978, 0.9169], ["O", 0.825, 0.4963, 0.685], ["O", 0.3272, 0.1621, 0.9595], ["O", 0.1674, 0.8042, 0.6368], ["O", 0.3372, 0.1697, 0.6369], ["O", 0.5104, 0.6659, 0.9135], ["O", 0.8362, 0.6719, 0.9605], ["O", 0.9821, 0.6535, 0.8575], ["O", 0.3342, 0.5239, 0.687], ["O", 0.6664, 0.8289, 0.6398], ["Sc", 0.837, 0.5151, 0.9387], ["O", 0.6649, 0.3374, 0.638], ["Sc", 0.1676, 0.665, 0.9404], ["Sc", 0.8161, 0.3201, 0.662], ["O", 0.6784, 0.651, 0.6846], ["O", 0.1319, 0.9401, 0.7492], ["O", 0.8349, 0.3347, 0.9134], ["O", 0.4906, 0.1557, 0.9144], ["O", 0.9925, 0.4947, 0.6381], ["Sc", 0.0103, 0.2758, 0.8236], ["Nd", 0.2029, 0.1017, 0.8659], ["Nd", 0.4528, 0.1489, 0.6708], ["O", 0.4138, 0.5585, 0.8567], ["O", 0.1413, 0.3224, 0.6375], ["O", 0.7802, 0.7676, 0.8819], ["O", 0.1648, 0.3323, 0.9608], ["O", 0.0228, 0.4523, 0.8001], ["O", 0.6702, 0.8482, 0.9585], ["Sc", 0.1653, 0.7737, 0.8819], ["O", 0.4881, 0.8097, 0.6861], ["O", 0.1845, 0.8324, 0.962], ["Sc", 0.6567, 0.9885, 0.6677], ["O", 0.3102, 0.9619, 0.8667], ["Sc", 0.0818, 0.6218, 0.8231], ["Sc", 0.2085, 0.5126, 0.7777], ["Sc", 0.0107, 0.6696, 0.6608], ["O", 0.3178, 0.8218, 0.9147], ["O", 0.2214, 0.6514, 0.8595], ["O", 0.8237, 0.1598, 0.6382], ["O", 0.8297, 0.1879, 0.9615]]}, "definitions": "The barrier for holes is the channel's valence edge less the insulator's, and that for electrons is the insulator's conduction edge less the channel's. By our own rule, the glass's valence edge passes over one filled level for every 20 anions, which in oxides usually puts it 0.2 to 0.7 eV under the highest, and with nitrogen can put it further. Its conduction edge passes over up to as many empty levels that are spread over fewer than ten atoms.", "run_times": ["r²SCAN and HSE06 on the channel's crystal in our DFT code (4 atoms): 11 s on 16 vCPUs (Intel Xeon).", "melt, quench and vibrations of the glass with PET-MAD, 6 runs (105 atoms): 1,794 to 2,549 s each on 4 vCPUs (AMD EPYC).", "r²SCAN relaxation of the glass in our DFT code, 6 runs (105 atoms): 248 to 727 s each on 16 vCPUs (Intel Xeon).", "levels of the glass in our DFT code, once with HSE06 and twice with dielectric-dependent PBE0, 6 runs (105 atoms): 400 to 951 s each on 16 vCPUs (Intel Xeon).", "melt and quench of the insulator on the channel with PET-MAD, 10 runs (287 atoms): 854 to 2,397 s each on 16 vCPUs (AMD EPYC, Intel Xeon).", "r²SCAN relaxation of the stack in our DFT code, 10 runs (377 atoms): 434 to 1,549 s each on 16 vCPUs (Intel Xeon)."]}